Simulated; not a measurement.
{"formula": "Y(CO3)F", "space_group": "P-62m", "property": "band gap", "method": {"name": "HSE06, without phonons or spin–orbit coupling, but for the values that name the coupling", "program": "dft"}, "caution": "The crystal's structure or ground state is in some doubt; see the notes after the results.", "values": {"band_gap_eV": 6.62, "gap_type": "indirect", "valence_top_at": "M", "conduction_bottom_at": "L", "least_direct_gap_eV": 6.95, "least_direct_gap_at": "M", "band_gap_with_spin_orbit_eV": 6.62}, "structure": {"cell": {"a": 6.873, "c": 4.757}, "sites": [["Y", "3f", 0.3229, 0, 0], ["C", "3g", 0.6036, 0, 0.5], ["O", "3g", 0.4162, 0, 0.5], ["O", "6i", 0.6916, 0, 0.2641], ["F", "1a", 0, 0, 0], ["F", "2c", "1/3", "2/3", 0]], "relaxed_in": "r²SCAN", "starting_structure": "a guess, made by putting other elements into another crystal's structure, and relaxing or resizing it with learned potentials"}, "ground_state": {"method": "r²SCAN", "program": "dft", "energy_above_hull_meV_per_atom": 44, "band_gap_eV": 5.3, "magnetic_order": "none"}, "notes_on_the_results": {"notes": ["Spin–orbit coupling doesn't change the gap in r²SCAN on this structure, and so is taken not to change HSE06's.", "The remaining notes are on the crystal's structure and ground state.", "The crystal lies 44 meV per atom above another structure of this formula, one from our own calculations in space group P-62c."], "on_the_method": {"known_error": "In our tests on 19 crystals other than halides to which it gave over 6 eV, HSE06 missed the measured gap, mostly an edge of absorption, by 0.65 eV on average, and was usually too narrow."}}, "run_times": {"this_property": ["HSE06 single point with band energies (18 atoms, 36 k-points, bands at 2 k-points): 17 s on 16 vCPUs (AMD EPYC).", "r²SCAN+SOC single point with band energies (18 atoms, 80 k-points, with a search for the band edges over many further k-points): 31 s on 16 vCPUs (AMD EPYC).", "Together these used 13 vCPU-minutes.", "Of these, the runs added for a study of the band edges with spin–orbit coupling (methods run: r²SCAN+SOC) used 8.3 vCPU-minutes.", "A calculation may also rest on runs that weren't added for it."]}}